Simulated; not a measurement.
{"formula": "Sr5(PO4)3F", "space_group": "P6_3/m", "property": "vacancy", "of": {"defect": "O vacancy", "site": ["O", "6h", 0.5362, 0.1197, 0.25], "charge": 0}, "method": {"name": "r²SCAN supercell, relaxed in a fixed cell", "program": "dft", "known_error": "In 25 pure metals the vacancy's energy was 0.3 eV from the measured one on average and up to 1.1 eV off, and O's in twelve oxides 0.8 eV and up to 1.9; no alloy or metallic compound was checked, and of magnetic compounds only two oxides, whose O vacancies were 0.3 and 0.9 eV too high."}, "notes": ["It is in a supercell of 126 atoms that repeats every 12.2 Å.", "In the compound the chemical potential of O is at most its element's, and wherever it is lower, the vacancy costs less by as much.", "Only the neutral defect was calculated, though in a crystal with a gap a charged one may cost less.", "An element's sites are numbered in the order in which the structure lists them.", "The remaining notes are on the crystal's structure and ground state.", "The gap in r²SCAN is typically 20 to 30% too narrow, by our tests."], "values": {"formation_energy_with_its_atom_put_in_its_element_eV": 5.2, "the_same_with_no_atom_moved_eV": 5.58, "element_as": "O₂ molecules", "change_of_net_moment_muB": 0.0}, "structure": {"cell": {"a": 9.725, "c": 7.299}, "sites": [["Sr", "4f", "1/3", "2/3", -0.0003], ["Sr", "6h", 0.0143, 0.2545, 0.25], ["P", "6h", 0.4001, 0.3679, 0.25], ["O", "6h", 0.1494, 0.6688, 0.25], ["O", "6h", 0.5362, 0.1197, 0.25], ["O", "12i", 0.0845, 0.3448, 0.5789], ["F", "2a", 0, 0, 0.25]], "relaxed_in": "r²SCAN", "starting_structure": "a measured one from the Crystallography Open Database"}, "ground_state": {"method": "r²SCAN", "program": "dft", "energy_above_hull_meV_per_atom": 0, "magnetic_order": "none"}, "notes_on_the_results": {"notes": ["Of the sites that DFT relaxed, the cheapest is O2.", "Relaxing moves the nearest atom, P, by 0.24 Å inwards.", "The crystal's gap in r²SCAN is 6.06 eV, and the vacancy leaves 2.0 electrons in it, about 1.7 eV above the valence band. Further filled levels lie up to about 0.2 eV above the valence band.", "A learned potential (PET-OMat) gave DFT its first guesses, and found no other low minimum by pushing the atoms around this vacancy. Also relaxed: O3, 0.01 eV higher (its largest move is P's 0.19 Å and its highest filled level lies about 1.8 eV above the valence band); O1, 0.17 eV higher (its largest move is P's 0.18 Å and its highest filled level lies about 1.6 eV above the valence band)."]}, "run_times": {"this_property": ["The learned potential PET-OMat, relaxations of a supercell with a vacancy (125 atoms, 3 defect positions): 3.0 min on 16 vCPUs (AMD EPYC).", "r²SCAN relaxation in a fixed cell, 5 runs (4 k-points): from 36 s (125 atoms, 5 steps) to 70 s (125 atoms, 6 steps) on 16 vCPUs, summing to 4.5 min.", "r²SCAN single point, 14 runs: from 15 s (42 atoms, 81 k-points) to 2.9 min (125 atoms, 3×3×3 k-mesh) on 16 vCPUs (AMD EPYC), summing to 14 min.", "r²SCAN single point (42 atoms, 12 k-points): 13 s on 4 vCPUs (AMD EPYC).", "Together these used 5.9 vCPU-hours.", "Its runs, timed or not, include those on the perfect crystal, but not any shared ones behind its element's energy."]}}